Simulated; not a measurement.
{"formula": "Rh5Ir4Zn", "space_group": "P4/mmm", "property": "optical response and colour of a metal", "method": {"name": "r²SCAN", "program": "dft", "known_error": "In our tests on 21 metals, its reflectance near 633 nm missed the measured one by 4 percentage points in the median, but by 19 to 28 in copper, TiN and AuAl₂, and in an earlier test by 38 in VN."}, "notes": ["The spectrum is that of independent particles, without local fields or spin–orbit coupling. The free electrons' damping isn't calculated, but taken as 0.1 eV. The transitions between bands are smeared by 0.1 eV, and their lifetimes, which would smooth peaks and dips, are left out.", "A reflectance is a flat surface's at normal incidence, and the colour is that of its mirror reflection in daylight. They and ε are means over polarisations. The film is free-standing and has that mean ε, and the sunlight is AM1.5G. The sphere is far smaller than the wavelength, and a value for a range is a mean over photon energy.", "The lowest plasmon is taken as the first energy at which ε₁ rises through zero with an ε₂ under 2, or under 5 if that zero is sharp."], "values": {"unscreened_plasma_energy_of_free_electrons_eV": 6.94, "least_unscreened_plasma_energy_over_polarisations_eV": 5.06, "polarisation_of_plasmon_and_onset": "across c", "lowest_plasmon_eV": null, "interband_onset_eV": null, "reflectance_percent": {"450 nm": 75, "550 nm": 77, "633 nm": 76, "650 nm": 76}, "permittivity_at_633_nm": {"ε1": -26, "ε2": 38}, "interband_ε2": {"0.5 eV": 239, "0.75 eV": 97, "1 eV": 61, "1.25 eV": 50, "1.5 eV": 42, "2 eV": 36, "3 eV": 16, "5 eV": 4.6}, "plasmonic_quality_−ε1/ε2_at_633_nm": 0.68, "colour_CIELAB": {"L*": 90, "a*": -1, "b*": 1, "C*": 1}, "sunlight_absorbed_by_an_opaque_piece_percent": 20, "daylight_through_a_10_nm_film_percent": 10, "width_of_hyperbolic_range_eV": 0.0, "absorption_of_a_small_sphere_in_water_um2_per_um3": {"400 to 700 nm": 7.4, "700 to 1350 nm": 1.9}, "mean_interband_ε2_from_800_to_2500_nm": 82}, "structure": {"cell": {"a": 2.707, "c": 18.915}, "sites": [["Rh", "1a", 0, 0, 0], ["Rh", "2g", 0, 0, 0.2022], ["Rh", "2g", 0, 0, 0.4016], ["Ir", "2h", 0.5, 0.5, 0.1008], ["Ir", "2h", 0.5, 0.5, 0.3035], ["Zn", "1d", 0.5, 0.5, 0.5]], "relaxed_in": "r²SCAN", "starting_structure": "a calculated one from the Alexandria database"}, "ground_state": {"method": "r²SCAN", "program": "dft", "energy_above_hull_meV_per_atom": 31, "magnetic_order": "none"}, "notes_on_the_results": {"notes": ["The free electrons' plasma energy is 6.94 eV (7.7 across c and 5.1 along c). The plasmon is given for light polarised across c, where the crystal conducts best. That polarisation's ε₁ first rises through zero at 9.60 eV, but with an ε₂ of 2.8 that is too damped to count as a plasmon. With such a loss a zero counts only if its width is under a fifth of its energy, and this one's width is 4.16 eV. That polarisation has no plasmon up to 24 eV.", "For light polarised across c, the ε₂ of the transitions between bands is already over 1 at 0.3 eV, the lowest energy that is looked at, so no onset is given.", "At 633 nm, depending on the polarisation, it reflects 77% across c and 74% along c, a contrast of 3 points.", "The absorption of a small sphere of it in water has no strong, clear peak between 0.5 and 5 eV, but rises to 81 μm² per μm³ by 5 eV. The sphere's plasmon needs ε₁ near −3.5 and a small ε₂."]}, "run_times": {"this_property": ["r²SCAN single point with independent-particle optics (10 atoms, 484 k-points, 242-point k-mesh for the optics, 177 bands, k·p interpolation between the k-points): 2.8 min on 4 vCPUs (Intel Xeon)."]}}